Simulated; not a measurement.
{"material": "amorphous SiO₂/largely crystalline HfO₂ with an oxide layer of 50% Eu and 50% Zr", "family": "dipole layers between amorphous silica and largely crystalline hafnia", "design": {"dopant": "Zr", "codopant": "Eu", "share": 50}, "added_cations_1e14_per_cm2": {"Eu": 3.63, "Zr": 3.63}, "method": "Learned potentials made this structure. NEP89 quenched the two films, and PET-MAD relaxed them, and then, with every mass set to 25 u, melted the middle of the stack at 5000 K, held it at 3200 K for 4.5 ps, cooled it to 1400 K in 9 ps and then to 100 K, and relaxed it. r²SCAN in VASP at 420 eV (PAW, Γ point, dipole correction) then relaxed it for up to 12 steps, towards 0.12 eV/Å. Atoms tagged 0 stayed where the potentials put them, and those tagged 2 moved as one body. A threshold shift is the vacuum step of a blank, which is the same stack with a layer of HfO₂, less this stack's. The learned potential is poor for open 4f shells, so it melted Y in place of Eu, and only the DFT relaxation tells the two apart. There Eu is trivalent, with its 4f electrons held in the core, so their levels are left out of the gap. Our DFT code has no PAW file of Eu, Gd or Yb with 4f in the core, so VASP calculated these cells. The undoped ones are our DFT code's.", "check_against_measurements": "This method missed its check: for six elements, differences between mean shifts were 0.32 V off, where 0.25 was allowed and predicting no change gives 0.44. That supports a large change's direction, and not its size. The other quantities are unchecked. No measured shift was compared for Eu. No measured shift was compared for Zr.", "limits": "There is no silicon channel, gate metal or fixed charge, and the layer was put at the interface by hand. The potentials have no explicit long-range electrostatics. PET-MAD's energies favour large dipoles more than r²SCAN's do, so it probably exaggerates differences between layers. The slab's free faces can set its gap. The melt's height is fixed by an assumed volume for each oxide, which the added thickness mostly repeats.", "note": "This is one small glass. Its step scatters from glass to glass by 0.6 to 1.2 V, depending on the layer, so only the mean of many is a prediction. A state's shares are of its weight inside VASP's PAW spheres, and another division would give other shares.", "zero_of_the_shifts": "The blank only adds HfO₂ to HfO₂, which should shift nothing, yet its vacuum step lies 0.26 ± 0.05 V from that of the stack with no layer, for an unknown cause. So the zero of these shifts is unsure by about that much, and those from the blank were mostly more negative than the measured ones.", "threshold_shift_of_all_cells_V": {"mean": -0.274, "standard_error": 0.07, "cells": 127, "mean_from_the_stack_with_no_layer": -0.013}, "r2SCAN": {"vacuum_step_hafnia_less_silica_eV": -1.993, "slab_gap_eV": 3.491, "highest_filled_state_shares": {"O": 0.87, "Si": 0.0, "Hf": 0.01, "Zr": 0.0, "Eu": 0.12}, "lowest_empty_state_shares": {"O": 0.14, "Si": 0.0, "Hf": 0.86, "Zr": 0.0, "Eu": 0.0}, "threshold_shift_V": 0.532, "largest_force_left_eV_per_angstrom": 0.614, "dopants": {"Eu": {"effective_coordination_number": 5.26, "oxygen_bond_angstrom": 2.319, "share_of_its_oxygens_on_Si": 0.44, "share_of_its_oxygens_on_Hf": 0.5}, "Zr": {"effective_coordination_number": 5.77, "oxygen_bond_angstrom": 2.098, "share_of_its_oxygens_on_Si": 0.33, "share_of_its_oxygens_on_Hf": 0.62}}, "Si_O_Si_bridges": 42, "oxygens_on_one_Si": 12, "O_O_bonds": 0}, "structure_from_the_learned_potentials": {"cell_angstrom": [10.5, 10.5, 29.0], "elements": "O Si O O O O O O O O O O O Si Si Si O O Si Si O O O O Si Si O Si Si O Si O Si O O O O Si O Si Si O O O Si O O O O O Si O O O O O O O Si O Si O Si O O Si Si Si Si O O O Hf O O Hf Hf O O O O O O O O O O O O Hf O O O Hf O Hf O O O O O O Hf O Hf O O Hf Hf Hf O O Hf O O O Hf Hf O O O O Hf O Hf Hf O Hf O Hf O Hf O O Hf Hf O O O Hf O O O Hf O Zr O O O O O O O Zr O O Eu Eu O Eu Zr O Eu Zr O O", "tags": "0110011100010000110011011111000110010011100000101001011000011110001100111112112222211121222111121121222111221121222211221121212211222112221112121111111111111111111111", "positions_angstrom": [[9.02, 7.674, 5.916], [0.255, 8.832, 10.51], [0.992, 7.385, 10.607], [6.569, 7.898, 8.526], [5.704, 0.952, 7.568], [1.256, 0.418, 14.882], [5.008, 8.612, 11.135], [2.774, 1.426, 9.844], [7.184, 9.766, 5.978], [5.627, 4.313, 5.35], [6.888, 3.154, 7.235], [9.726, 4.335, 9.97], [9.786, 10.264, 5.876], [10.114, 6.482, 6.254], [3.222, 9.884, 6.196], [6.782, 3.162, 5.607], [0.033, 9.649, 11.853], [2.21, 6.356, 13.697], [4.653, 4.762, 6.616], [9.652, 3.538, 5.891], [5.86, 6.104, 10.302], [0.371, 5.1, 15.012], [3.261, 10.345, 7.748], [5.754, 2.548, 9.617], [4.858, 7.019, 11.216], [2.083, 6.579, 9.762], [1.425, 9.667, 9.673], [2.899, 6.877, 15.081], [9.175, 4.836, 8.513], [6.327, 1.685, 5.116], [5.993, 0.391, 6.044], [7.186, 9.743, 10.336], [2.508, 1.256, 14.187], [0.166, 2.249, 5.749], [3.303, 5.57, 6.191], [0.307, 5.12, 12.291], [5.41, 5.811, 7.582], [2.508, 6.942, 6.608], [3.719, 0.578, 15.077], [5.479, 2.241, 11.179], [7.9, 8.736, 9.29], [2.224, 7.022, 8.201], [3.272, 8.268, 6.116], [9.987, 6.098, 7.846], [8.67, 9.215, 6.407], [1.891, 0.118, 5.575], [9.228, 8.231, 10.102], [4.352, 3.371, 7.452], [5.479, 0.686, 11.603], [10.084, 5.055, 5.444], [0.534, 0.724, 6.278], [1.678, 5.019, 9.878], [1.067, 7.062, 5.897], [2.526, 1.009, 12.576], [6.596, 3.055, 11.99], [8.748, 9.251, 8.028], [8.274, 3.358, 5.035], [9.363, 3.619, 7.474], [5.638, 2.512, 8.041], [4.001, 2.875, 11.548], [6.141, 9.701, 11.597], [3.432, 6.678, 10.624], [0.579, 4.368, 10.882], [4.597, 10.316, 5.476], [0.81, 0.624, 7.908], [6.348, 6.304, 8.782], [2.584, 2.072, 11.337], [0.588, 5.996, 13.632], [2.168, 0.381, 8.798], [7.698, 5.417, 8.777], [10.13, 7.255, 13.819], [1.215, 2.925, 11.291], [10.379, 8.129, 18.334], [0.098, 9.859, 17.101], [8.582, 8.929, 18.837], [1.938, 0.861, 23.532], [1.913, 10.439, 19.827], [0.201, 6.252, 19.321], [3.687, 7.26, 23.964], [3.687, 10.067, 23.905], [7.186, 10.069, 23.912], [7.189, 2.01, 23.963], [3.688, 4.817, 23.91], [7.183, 0.874, 20.062], [7.19, 3.701, 20.285], [1.967, 8.687, 18.361], [8.927, 4.864, 21.956], [3.717, 3.279, 16.602], [8.936, 7.585, 22.149], [8.936, 0.863, 23.535], [5.436, 10.112, 21.951], [7.397, 1.76, 16.488], [5.181, 6.504, 18.047], [5.337, 0.064, 19.898], [0.201, 9.015, 20.242], [1.938, 6.112, 23.537], [5.531, 3.93, 18.212], [4.524, 6.96, 15.17], [8.926, 10.112, 21.951], [4.134, 9.413, 17.168], [7.185, 4.82, 23.918], [5.436, 4.864, 21.956], [5.438, 0.862, 23.536], [1.917, 3.842, 18.253], [5.429, 5.198, 19.776], [3.668, 9.088, 20.34], [3.687, 2.008, 23.962], [0.188, 3.448, 22.437], [7.243, 2.413, 18.461], [1.777, 5.013, 19.844], [1.935, 4.859, 21.954], [8.486, 4.085, 18.046], [3.689, 8.697, 22.434], [1.938, 2.333, 22.145], [5.438, 7.585, 22.151], [1.935, 10.108, 21.95], [3.934, 8.001, 18.666], [8.933, 4.973, 19.766], [0.185, 10.067, 23.902], [0.188, 7.26, 23.962], [3.737, 3.772, 20.228], [8.99, 1.37, 18.376], [0.188, 8.697, 22.433], [2.249, 2.815, 14.449], [7.187, 3.453, 22.44], [9.171, 0.113, 19.912], [7.189, 7.261, 23.965], [3.688, 3.448, 22.436], [0.105, 3.897, 20.383], [9.446, 1.063, 16.369], [0.189, 2.008, 23.962], [8.936, 6.114, 23.54], [5.44, 2.335, 22.151], [7.271, 6.257, 19.64], [4.887, 5.036, 16.385], [5.438, 6.113, 23.541], [8.938, 2.336, 22.149], [0.186, 4.818, 23.908], [2.791, 5.663, 16.224], [3.613, 2.562, 18.509], [3.453, 6.28, 19.787], [1.937, 7.582, 22.147], [0.38, 1.056, 20.206], [7.187, 8.702, 22.437], [2.311, 0.998, 17.964], [7.159, 7.54, 17.808], [5.387, 1.292, 18.183], [5.466, 4.171, 14.709], [6.736, 8.817, 16.266], [2.09, 8.221, 15.472], [6.849, 6.003, 16.331], [3.618, 1.12, 20.116], [6.644, 9.227, 13.051], [6.303, 4.684, 13.055], [5.309, 6.452, 12.675], [8.905, 0.03, 14.839], [5.709, 0.261, 16.124], [10.404, 9.368, 13.895], [9.133, 6.921, 17.229], [6.574, 7.543, 14.44], [2.261, 9.977, 16.54], [5.86, 8.799, 19.096], [8.822, 5.018, 15.983], [1.666, 3.784, 16.073], [10.333, 2.849, 16.175], [7.795, 5.543, 13.922]]}, "structure_after_r2SCAN": {"cell_angstrom": [10.5, 10.5, 29.0], "elements": "O Si O O O O O O O O O O O Si Si Si O O Si Si O O O O Si Si O Si Si O Si O Si O O O O Si O Si Si O O O Si O O O O O Si O O O O O O O Si O Si O Si O O Si Si Si Si O O O Hf O O Hf Hf O O O O O O O O O O O O Hf O O O Hf O Hf O O O O O O Hf O Hf O O Hf Hf Hf O O Hf O O O Hf Hf O O O O Hf O Hf Hf O Hf O Hf O Hf O O Hf Hf O O O Hf O O O Hf O Zr O O O O O O O Zr O O Eu Eu O Eu Zr O Eu Zr O O", "tags": "0110011100010000110011011111000110010011100000101001011000011110001100111112112222211121222111121121222111221121222211221121212211222112221112121111111111111111111111", "positions_angstrom": [[9.02, 7.674, 5.916], [0.176, 8.918, 10.469], [0.884, 7.46, 10.599], [6.569, 7.898, 8.526], [5.704, 0.952, 7.568], [0.783, 0.43, 14.606], [5.136, 8.705, 11.147], [2.719, 1.501, 9.797], [7.184, 9.766, 5.978], [5.627, 4.313, 5.35], [6.888, 3.154, 7.235], [9.732, 4.352, 9.958], [9.786, 10.264, 5.876], [10.114, 6.482, 6.254], [3.222, 9.884, 6.196], [6.782, 3.162, 5.607], [-0.132, 9.918, 11.684], [1.869, 6.729, 13.628], [4.653, 4.762, 6.616], [9.652, 3.538, 5.891], [5.78, 6.138, 10.287], [0.091, 5.367, 14.949], [3.261, 10.345, 7.748], [5.741, 2.538, 9.626], [4.819, 7.133, 11.166], [2.025, 6.695, 9.771], [1.434, 9.667, 9.661], [2.574, 7.102, 15.048], [9.175, 4.836, 8.513], [6.327, 1.685, 5.116], [5.993, 0.391, 6.044], [7.172, 9.93, 10.14], [2.064, 1.32, 14.046], [0.166, 2.249, 5.749], [3.303, 5.57, 6.191], [0.137, 5.275, 12.271], [5.41, 5.811, 7.582], [2.508, 6.942, 6.608], [3.237, 0.721, 15.029], [5.47, 2.278, 11.194], [7.864, 8.771, 9.252], [2.224, 7.022, 8.201], [3.272, 8.268, 6.116], [9.987, 6.098, 7.846], [8.67, 9.215, 6.407], [1.891, 0.118, 5.575], [9.134, 8.266, 10.138], [4.352, 3.371, 7.452], [5.528, 0.728, 11.667], [10.084, 5.055, 5.444], [0.534, 0.724, 6.278], [1.686, 5.13, 9.969], [1.067, 7.062, 5.897], [2.404, 1.068, 12.474], [6.531, 3.13, 12.042], [8.748, 9.251, 8.028], [8.274, 3.358, 5.035], [9.363, 3.619, 7.474], [5.638, 2.512, 8.041], [3.976, 2.905, 11.532], [6.295, 9.797, 11.507], [3.368, 6.959, 10.592], [0.536, 4.483, 10.915], [4.597, 10.316, 5.476], [0.81, 0.624, 7.908], [6.348, 6.304, 8.782], [2.53, 2.157, 11.277], [0.279, 6.259, 13.564], [2.168, 0.381, 8.798], [7.698, 5.417, 8.777], [9.748, 7.475, 13.709], [1.195, 3.054, 11.318], [9.923, 8.468, 18.248], [-0.402, 10.179, 16.992], [8.126, 9.256, 18.758], [1.471, 1.248, 23.437], [1.454, 10.77, 19.728], [-0.242, 6.594, 19.257], [3.22, 7.647, 23.868], [3.22, 10.454, 23.809], [6.719, 10.456, 23.817], [6.722, 2.397, 23.867], [3.221, 5.204, 23.814], [6.717, 1.185, 20.023], [6.711, 4.057, 20.23], [1.488, 9.03, 18.323], [8.461, 5.251, 21.861], [3.339, 3.464, 16.523], [8.47, 7.972, 22.053], [8.47, 1.25, 23.439], [4.969, 10.499, 21.855], [6.96, 2.28, 16.488], [4.718, 6.836, 17.965], [4.867, 0.381, 19.8], [-0.277, 9.358, 20.168], [1.471, 6.499, 23.441], [5.087, 4.274, 18.156], [4.194, 7.191, 15.089], [8.46, 10.5, 21.855], [3.682, 9.837, 17.242], [6.718, 5.207, 23.822], [4.97, 5.251, 21.86], [4.972, 1.249, 23.44], [1.508, 4.18, 18.152], [4.971, 5.554, 19.699], [3.206, 9.431, 20.261], [3.22, 2.395, 23.867], [-0.279, 3.835, 22.341], [6.787, 2.784, 18.475], [1.342, 5.346, 19.749], [1.468, 5.246, 21.858], [8.088, 4.4, 18.064], [3.222, 9.084, 22.338], [1.471, 2.72, 22.049], [4.971, 7.972, 22.055], [1.468, 10.495, 21.854], [3.48, 8.339, 18.589], [8.518, 5.368, 19.706], [-0.282, 10.454, 23.806], [-0.278, 7.647, 23.867], [3.27, 4.116, 20.154], [8.487, 1.682, 18.33], [-0.279, 9.084, 22.337], [1.768, 2.873, 14.354], [6.721, 3.84, 22.344], [8.701, 0.429, 19.84], [6.722, 7.648, 23.869], [3.221, 3.836, 22.341], [-0.338, 4.261, 20.304], [8.944, 1.439, 16.362], [-0.278, 2.395, 23.866], [8.469, 6.501, 23.444], [4.973, 2.722, 22.055], [6.809, 6.58, 19.572], [4.532, 5.278, 16.331], [4.972, 6.5, 23.445], [8.471, 2.724, 22.053], [-0.28, 5.205, 23.812], [2.489, 5.798, 16.077], [3.132, 2.861, 18.446], [2.979, 6.62, 19.7], [1.471, 7.969, 22.051], [-0.088, 1.377, 20.071], [6.72, 9.089, 22.341], [1.824, 1.328, 17.854], [6.712, 7.86, 17.76], [4.963, 1.665, 18.17], [5.091, 4.342, 14.695], [6.29, 9.104, 16.209], [1.797, 8.355, 15.684], [6.455, 6.262, 16.296], [3.143, 1.446, 20.023], [7.09, 9.249, 12.821], [6.008, 4.747, 13.055], [5.105, 6.557, 12.654], [8.198, 0.548, 14.85], [5.291, 0.636, 16.093], [9.456, 9.704, 13.606], [8.708, 7.239, 17.185], [6.294, 7.691, 14.387], [1.759, 10.236, 16.443], [5.416, 9.096, 19.075], [8.499, 5.225, 15.952], [1.326, 3.976, 15.953], [9.936, 3.13, 16.102], [7.468, 5.655, 13.911]]}, "run_times": ["melt and quench of 2 cells with the learned potential PET-MAD, 64 runs (166 atoms): 3,130 to 5,239 s each on 4 vCPUs (AMD EPYC, Intel Xeon).", "r²SCAN relaxation in VASP, 128 runs (166 atoms): 823 to 12,157 s each on 16 vCPUs (AMD EPYC, Intel Xeon).", "HSE06 single point in VASP, 4 runs (166 atoms): 1,653 to 2,322 s each on 16 vCPUs (AMD EPYC, Intel Xeon)."]}